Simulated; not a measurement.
{"formula": "Mn3Sn(PO4)6", "space_group": "P1", "property": "Mössbauer parameters", "of": {"nucleus": "119Sn"}, "method": {"name": "r²SCAN", "program": "dft", "known_error": "In our tests its isomer shifts missed 27 measured ones by 0.12 mm/s on average, and its splittings were typically a quarter off, and too large for tin(II)."}, "notes": ["The parameters are for atoms at rest. Velocities are for the γ ray of 23.87 keV. They are calculated without the U, on the structure and in the magnetic order that r²SCAN+U gave. The splitting has the sign of eQVzz, for the excited level's tabulated quadrupole moment Q of −132 mb (Stone, IAEA, INDC(NDS)-0833, 2021).", "The hyperfine field rests on the calculated magnetic order, leaves out its orbital and dipolar parts, and isn't given as a value. At Sb in Pd₂MnSb it was 15% too large (Phys. Rev. C 13, OSTI 7362589).", "The isomer shift is against CaSnO₃ or SnO₂, from the density at the nucleus by a straight line that is fitted to the measured shifts of 27 sites. How well it ranks similar crystals hasn't been tested.", "Spin–orbit coupling is left out, which can move the gradients at and beside Sn. In our tests it moved some heavy elements' by next to nothing, and Bi's in Bi₂Se₃ by over half.", "The gradients are those of the magnetic state, whose order, uneven filling of the orbitals or slight distortion can give a site a gradient or an asymmetry that the structure's symmetry forbids.", "Where the asymmetry is near 1, the signs and Vzz's axis say little.", "The remaining notes are on the crystal's structure and ground state.", "In our tests on oxides, the gap in r²SCAN with a U missed measured ones by 0.5 eV on average, and was about as often too wide as too narrow.", "r²SCAN+U can choose the wrong magnetic order, or give one to a crystal that really has none."], "caution": "The crystal's structure or ground state is in some doubt; see the notes after the results.", "structure": {"cell": {"a": 8.186, "b": 8.209, "c": 8.637, "alpha": 61.69, "beta": 89.78, "gamma": 60.17}, "sites": [["Mn", "1a", 0, 0, 0], ["Mn", "1a", 0.2105, 0.577, 0.6297], ["Mn", "1a", 0.7126, 0.5916, 0.1074], ["Sn", "1a", 0.499, 0.018, 0.4697], ["P", "1a", 0.0955, 0.0883, 0.2974], ["P", "1a", 0.3173, 0.0859, 0.8084], ["P", "1a", 0.3974, 0.518, 0.3008], ["P", "1a", 0.6014, 0.503, 0.8111], ["P", "1a", 0.8303, 0.7826, 0.3029], ["P", "1a", 0.8966, 0.7922, 0.8056], ["O", "1a", 0.1029, 0.6681, 0.7878], ["O", "1a", 0.1143, 0.0637, 0.1301], ["O", "1a", 0.1531, 0.8698, 0.4726], ["O", "1a", 0.1675, 0.0214, 0.8473], ["O", "1a", 0.2029, 0.6993, 0.139], ["O", "1a", 0.2309, 0.1589, 0.3113], ["O", "1a", 0.2427, 0.3028, 0.7987], ["O", "1a", 0.3434, 0.1123, 0.6268], ["O", "1a", 0.36, 0.4883, 0.4824], ["O", "1a", 0.4576, 0.4433, 0.7907], ["O", "1a", 0.4735, 0.3077, 0.3016], ["O", "1a", 0.5144, 0.9013, 0.9676], ["O", "1a", 0.5446, 0.5864, 0.265], ["O", "1a", 0.5571, 0.7098, 0.635], ["O", "1a", 0.5862, 0.5347, 0.9748], ["O", "1a", 0.621, 0.9047, 0.3115], ["O", "1a", 0.7434, 0.9384, 0.6188], ["O", "1a", 0.8132, 0.3119, 0.8502], ["O", "1a", 0.8517, 0.9687, 0.1577], ["O", "1a", 0.8601, 0.6176, 0.2502], ["O", "1a", 0.8662, 0.6125, 0.9488], ["O", "1a", 0.8772, 0.9496, 0.8629], ["O", "1a", 0.8811, 0.2727, 0.2607], ["O", "1a", 0.9814, 0.6494, 0.4913]], "relaxed_in": "r²SCAN+U (U = 1.7 eV on Mn)", "starting_structure": "a calculated one from the Materials Project"}, "values": {"sites": {"Sn": {"isomer_shift_mm_per_s": -0.37, "quadrupole_splitting_mm_per_s": -0.13, "Vzz_1e21_V_per_m2": 1.33, "asymmetry": 0.95, "Vzz_axis": "towards a neighbouring O", "contact_hyperfine_field_T": null}}}, "ground_state": {"method": "r²SCAN+U", "program": "dft", "energy_above_hull_meV_per_atom": 87, "magnetic_order": "antiferromagnetic", "kind_of_order_is_decided_in_this_method": false}, "notes_on_the_results": {"notes": ["At Sn the calculation gives a contact hyperfine field of size 1.0 T.", "By Löwdin's projections, Sn's valence shell holds 0.72 s and 1.36 p electrons, of which the p orbital along the axis of Vzz holds 0.45 electrons, and the two across it 0.46 each on average. These counts move charge from anions to cations, so they compare only between sites with like neighbours, and to about 0.03 electron. In our tests an imbalance of under 0.2 electron followed the gradient poorly. In a few test crystals an s electron was worth about +3.6 mm/s of shift, and a p electron −0.4.", "The remaining notes are on the crystal's structure and ground state.", "The crystal's relaxation began in space group R3 with 34 atoms in the primitive cell, and didn't keep that symmetry.", "The magnetic order is undecided, since the lowest states are too close to rank with confidence.", "Against the structure on which the magnetic orders were first compared, the lowest one's relaxation shifts atoms by up to 0.20 Å.", "The magnetic order is in doubt, since the runs that ranked the orders may have filled the orbitals differently.", "The electrons with a U may settle in several states, and this is the lowest that a search found in this cell.", "The ground state's band edges weren't searched for again with spin–orbit coupling, so its gap with that may be too wide."]}, "run_times": {"this_property": ["r²SCAN single point, 3 runs (68 atoms, spin-polarised): from 2.5 min (18 k-points) to 9.1 min (60 k-points) on 16 vCPUs (AMD EPYC), summing to 21 min.", "r²SCAN single point with electric field gradients (68 atoms, 60 k-points, spin-polarised): 9.3 min on 16 vCPUs (Intel Xeon).", "Together these used 8.0 vCPU-hours."]}}